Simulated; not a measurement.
{"subject": "Diffusion of one Sb adatom at a B step (with a triangular microfacet) of Os(0001)", "series": ["Adatoms at a B step (with a triangular microfacet) of Os(0001), in which the adatom changes", "Sb adatoms at a B step (with a triangular microfacet) of metals' close-packed faces, in which the substrate's metal changes"], "substrate": "The cell has Os₁₀₈ and one adatom, in 8.19 × 19.40 Å at 90°, and is 24.8 Å high. It was cut from the hcp crystal (a = 2.731 Å in r²SCAN+rVV10, and r²SCAN+rVV10's c/a of 1.578), with close-packed rows along x, and its lowest 54 atoms are held. The slab is the vicinal (1 0 -1 8) face, whose straight steps have no kinks and lie only four or five rows apart. The clean slab was relaxed in each semilocal method, also from one random shake, which found nothing lower by over 0.02 eV. No other reconstruction was tried, whatever the real face does.", "method": {"r²SCAN+rVV10": "Plane-wave PAW in the DFT code, with a cutoff of 570 eV (the middle of a smooth one), 4 × 2 k-points shifted off Γ, Gaussian smearing of 0.15 eV extrapolated to zero, and a dipole correction. Sites and saddles were run without spin, unless a test of each found a lower magnetic state. Each site and saddle is converged to 0.03 eV/Å on DFT's own forces, and each saddle's DFT curvature along its path is negative or nearly zero, unless a doubt says otherwise. Forces had an SCF tolerance of 1e-6 eV an atom, which is looser than the default. Each energy had the default, and the program's search for lower electronic states.", "PBEsol": "Converged in the same way at its own lattice constant (-0.1%), with a cutoff of 420 eV. Its points began at r²SCAN+rVV10's, and it had no search of its own for other sites or paths.", "RPBE": "Converged in the same way at its own lattice constant (+1.2%), with a cutoff of 420 eV. Its points began at r²SCAN+rVV10's, and it had no search of its own for other sites or paths.", "search": "The learned potential PET-MAD-S v1.6.0 and then PET-OMat-S v1.0.0, corrected to this case's 60 r²SCAN+rVV10 points, proposed the structures. From 19 unlike places it found 12 sites and traced 5 paths between sites, and 5 exchanges with one surface atom, of which DFT followed the lowest if it came within about 0.6 eV of the hops. Every energy here is DFT's, but which sites a saddle joins, and the stability of each point in other directions, rest on that corrected potential. An exchange that DFT didn't follow can still end far below the adatom's lowest site.", "left_out": "The energies have no zero-point or thermal part, and no spin–orbit coupling. The cell is neutral, and the surface has no defects but those named."}, "known_errors": ["Against 5 measured barriers along steps, r²SCAN+rVV10's median error is 35% (0.27 eV), and against 10 measured Ehrlich–Schwoebel barriers it is 0.15 eV (120% of their mean size), with 0.68 eV the worst. PBEsol's are 39% and 136%, and RPBE's 30% and 98%. Always guessing the median measured value would err by 18% and 0.05 eV (44%), so both miss our marks. It was noticed afterwards that one measured descent probably counts from a trap at the step's brink. Counted so, r²SCAN+rVV10's median error falls to 0.10 eV (85%), which still misses. Real steps have kinks, at which descent can be easier. On flat faces, mostly of metals, r²SCAN+rVV10's barriers have a median error of 26% against 87 measurements, which misses our mark of 20%.", "Against 26 measured adsorption energies of metal atoms, nearly all on metals, r²SCAN+rVV10's median error is 26% (0.53 eV; always guessing the measured median gives 15%), and it binds too strongly in 21. That misses our mark of 10%.", "A harder search from other starts, begun on another potential, was made for 7 random cases of this sort (1 slower one had not ended, and may do worse). It changed none of 27 barriers by over 0.03 eV, and 1 more had a value in only one of the searches. Rearranged structures are only met by chance, and it met one over 0.1 eV below the usual search's lowest in none of those cases.", "In 4 random cases at steps, one more layer with a finer k-mesh and more vacuum changed barriers by a mean of 0.02 eV (4% of their mean size) and at most 0.05 eV, and adsorption energies by a mean of 0.01 eV (1% or less of their mean size) and at most 0.01 eV. It changed one case's Ehrlich–Schwoebel barriers by more, from +0.09 to -0.06 eV by a hop, and from -0.07 to -0.16 by exchange. Wider terraces weren't tried. "], "meanings": "An adsorption energy is from the clean slab and the free atom, and is negative where the atom binds. The terrace's hop runs along the step, between the first and second rows behind the edge's own. A barrier for descending counts from the lowest site at the brink, or from the terrace's if the brink has none. An Ehrlich–Schwoebel barrier is the descent's saddle less that of the terrace's hop. In an exchange the adatom takes the place of an atom of the edge, and pushes it out to the step's foot. Exchange on the terrace and along the foot isn't covered, though on some (100) faces it is the terrace's easier move.", "energies_eV": {"barrier for hopping along the step's foot": {"r²SCAN+rVV10": 0.579, "PBEsol": 0.582, "RPBE": 0.496}, "barrier for descending by a hop": {"r²SCAN+rVV10": 0.573, "PBEsol": 0.588, "RPBE": 0.542}, "energy at the step's foot, from the terrace": {"r²SCAN+rVV10": -0.505, "PBEsol": -0.577, "RPBE": -0.381}, "adsorption energy at the step's foot": {"r²SCAN+rVV10": -5.219, "PBEsol": -5.466, "RPBE": -4.315}}, "agreement_between_methods": ["The barrier for hopping along the step's foot spans 0.086 eV among these 3 methods, or 16% of their mean size.", "The adsorption energy at the step's foot spans 1.151 eV among these 3 methods, or 23% of their mean size.", "They agree on the sign of each energy that more than one of them gives."], "rates_per_second": {"about": "At 25, 100, 250 and 400 °C, for crossing one copy of that saddle from the site that its barrier counts from, by transition-state theory with no tunnelling or recrossing. Every method takes r²SCAN+rVV10's prefactors, which treat the adatom alone, on a held slab, as a quantum harmonic oscillator. The prefactors haven't been checked against measurements, and an error of 0.1 eV in a barrier changes a rate 49-fold at 25 °C and 5.6-fold at 400 °C.", "hopping on the terrace": {"prefactor": "2.1e12, 2.1e12, 2.1e12, 2.1e12 (from vibrations of 2.4, 2.6 and 5.5 THz at the site, and 3.1 and 5.5 THz across the saddle)", "r²SCAN+rVV10": "1.6e6, 2.7e7, 6.8e8, 4.1e9", "PBEsol": "4.9e6, 6.6e7, 1.3e9, 6.7e9", "RPBE": "1.2e7, 1.3e8, 2.1e9, 9.8e9", "fastest_over_slowest": "7.3, 4.9, 3.1, 2.4"}, "hopping along the step's foot": {"prefactor": "1.3e12, 1.3e12, 1.3e12, 1.3e12 (from vibrations of 2.1, 2.9 and 4.4 THz at the site, and 4.3 and 4.7 THz across the saddle)", "r²SCAN+rVV10": "2.1e2, 2.0e4, 3.5e6, 6.1e7", "PBEsol": "1.9e2, 1.8e4, 3.3e6, 5.8e7", "RPBE": "5.4e3, 2.6e5, 2.2e7, 2.6e8", "fastest_over_slowest": "28, 15, 6.7, 4.4"}, "descending by a hop": {"prefactor": "1.9e12, 1.9e12, 1.9e12, 1.9e12 (from vibrations of 2.3, 2.5 and 5.5 THz at the site, and 3.2 and 5.4 THz across the saddle)", "r²SCAN+rVV10": "3.8e2, 3.4e4, 5.6e6, 9.5e7", "PBEsol": "2.1e2, 2.1e4, 4.0e6, 7.4e7", "RPBE": "1.3e3, 8.9e4, 1.1e7, 1.6e8", "fastest_over_slowest": "6, 4.2, 2.8, 2.2"}}, "sites_and_saddles_in_r²SCAN+rVV10": {"terrace site": {"nearest_neighbours_A": "2 Os at 2.66, 1 Os at 2.71", "distance_beyond_the_edge's_row_A": -3.85, "height_over_the_edge's_row_A": 2.17, "most_displaced_atom_of_the_slab": "Os, by 0.08 Å", "adatom's_Bader_charge_e": 0.3, "adatom's_Hirshfeld_moment_muB": 0.0, "change_in_the_work_function_eV": -0.14, "atoms_around_the_adatom_A": "Sb 0.00 0.00 0.00; Os -1.42 -0.30 -2.24; Os 1.42 -0.30 -2.24; Os 0.00 2.12 -1.69; Os 0.00 -2.57 -2.79; Os -2.76 2.08 -1.75; Os 2.76 2.08 -1.75"}, "saddle on the terrace": {"nearest_neighbours_A": "1 Os at 2.60, 1 Os at 2.63", "distance_beyond_the_edge's_row_A": -3.37, "height_over_the_edge's_row_A": 2.23, "most_displaced_atom_of_the_slab": "Os, by 0.06 Å", "adatom's_Bader_charge_e": 0.29, "adatom's_Hirshfeld_moment_muB": 0.0, "change_in_the_work_function_eV": -0.18, "adatom's_rough_share_of_the_motion_along_the_path": 0.96, "atoms_around_the_adatom_A": "Sb 0.00 0.00 0.00; Os -0.61 -0.75 -2.42; Os 0.81 1.66 -1.87; Os -1.92 1.60 -1.88; Os 2.17 -0.73 -2.40; Os -0.57 3.82 -1.43; Os -3.32 -0.73 -2.43"}, "site at the brink": {"energy_over_the_terrace_site_eV": -0.029, "nearest_neighbours_A": "2 Os at 2.67, 1 Os at 2.70", "distance_beyond_the_edge's_row_A": -0.63, "height_over_the_edge's_row_A": 2.21, "most_displaced_atom_of_the_slab": "Os, by 0.04 Å", "adatom's_Bader_charge_e": 0.22, "adatom's_Hirshfeld_moment_muB": 0.0, "change_in_the_work_function_eV": -0.03, "atoms_around_the_adatom_A": "Sb 0.00 0.00 0.00; Os 1.39 1.12 -1.99; Os -1.39 1.12 -1.99; Os 0.00 -1.09 -2.47; Os 2.76 -1.08 -2.51; Os -2.76 -1.08 -2.51"}, "saddle of the descent by a hop": {"energy_over_the_terrace_site_eV": 0.544, "nearest_neighbours_A": "2 Os at 2.58", "distance_beyond_the_edge's_row_A": 1.53, "height_over_the_edge's_row_A": 1.53, "most_displaced_atom_of_the_slab": "Os, by 0.14 Å", "adatom's_Bader_charge_e": 0.2, "adatom's_Hirshfeld_moment_muB": 0.0, "change_in_the_work_function_eV": -0.04, "adatom's_rough_share_of_the_motion_along_the_path": 0.99, "atoms_around_the_adatom_A": "Sb 0.00 0.00 0.00; Os -1.49 -1.11 -1.78; Os 1.49 -1.11 -1.78; Os 0.00 0.25 -3.60; Os 0.00 -3.35 -2.32; Os 1.37 2.53 -3.18; Os -1.37 2.53 -3.18"}, "site at the step's foot": {"energy_over_the_terrace_site_eV": -0.505, "nearest_neighbours_A": "1 Os at 2.75, 2 Os at 2.81, 2 Os at 2.85", "distance_beyond_the_edge's_row_A": 2.49, "height_over_the_edge's_row_A": 0.2, "most_displaced_atom_of_the_slab": "Os, by 0.08 Å", "adatom's_Bader_charge_e": 0.2, "adatom's_Hirshfeld_moment_muB": 0.0, "change_in_the_work_function_eV": -0.03, "atoms_around_the_adatom_A": "Sb 0.00 0.00 0.00; Os 0.00 -1.01 -2.56; Os 1.39 1.31 -2.06; Os -1.39 1.31 -2.06; Os -1.39 -2.38 -0.72; Os 1.39 -2.38 -0.72; Os -2.75 -0.98 -2.51; Os 2.75 -0.98 -2.51; Os 0.00 3.67 -1.58"}, "saddle along the step's foot": {"energy_over_the_terrace_site_eV": 0.075, "nearest_neighbours_A": "1 Os at 2.58, 1 Os at 2.59, 2 Os at 3.06", "distance_beyond_the_edge's_row_A": 2.47, "height_over_the_edge's_row_A": 0.31, "most_displaced_atom_of_the_slab": "Os, by 0.14 Å", "adatom's_Bader_charge_e": 0.35, "adatom's_Hirshfeld_moment_muB": 0.0, "change_in_the_work_function_eV": -0.08, "adatom's_rough_share_of_the_motion_along_the_path": 0.97, "atoms_around_the_adatom_A": "Sb 0.00 0.00 0.00; Os 0.00 -2.46 -0.79; Os 0.00 1.39 -2.19; Os -1.37 -0.93 -2.58; Os 1.37 -0.93 -2.58; Os -2.75 -2.37 -0.83; Os 2.75 -2.37 -0.83; Os -2.76 1.36 -2.19; Os 2.76 1.36 -2.19"}}, "clean_surface": {"work_function_eV": {"r²SCAN+rVV10": 5.12, "PBEsol": 5.12, "RPBE": 4.86}}, "free_atom": {"moment_muB": {"r²SCAN+rVV10": 3.0, "PBEsol": 3.0, "RPBE": 3.0}}, "run_times": ["r²SCAN+rVV10 relaxation of a bulk metal in the DFT code (2 atoms): 18 s on 8 vCPUs (AMD EPYC).", "r²SCAN+rVV10 relaxation of a clean slab (108 atoms): 79 s on one H100.", "search for sites and paths on the learned potential PET-MAD-S v1.6.0 (109 atoms): 715 s on 8 vCPUs (Intel Xeon).", "r²SCAN+rVV10 single points that steer the search in the DFT code, 4 runs (109 atoms): 12 to 26 s each on one H100.", "search for sites and paths on the learned potential PET-OMat-S v1.0.0, corrected to the DFT points so far (109 atoms): 382 s on 16 vCPUs (Intel Xeon).", "search for sites and paths on the learned potential PET-OMat-S v1.0.0, corrected to the DFT points so far, 4 runs (109 atoms): 165 to 268 s each on 8 vCPUs (AMD EPYC, Intel Xeon).", "r²SCAN+rVV10 points that settle a minimum, and its search for lower states, in the DFT code, 3 runs (109 atoms): 98 to 133 s each on one H100.", "r²SCAN+rVV10 points that settle a saddle, and its search for lower states, in the DFT code, 5 runs (109 atoms): 92 to 292 s each on one H100.", "r²SCAN+rVV10 single point of a clean slab, with the search for lower states, in the DFT code (108 atoms): 69 s on one H100.", "r²SCAN+rVV10 states of a free atom in the DFT code (1 atoms): 58 s on 8 vCPUs (AMD EPYC).", "r²SCAN+rVV10 single points for the adatom's vibrations in the DFT code, 6 runs (109 atoms): 34 to 55 s each on one H100.", "PBEsol relaxation of a bulk metal in the DFT code (2 atoms): 9 s on 8 vCPUs (AMD EPYC).", "PBEsol relaxation of a clean slab, 2 runs (108 atoms): 11 to 28 s each on one H100.", "PBEsol single point of a clean slab, with the search for lower states, in the DFT code (108 atoms): 27 s on one H100.", "PBEsol states of a free atom in the DFT code (1 atoms): 12 s on 8 vCPUs (AMD EPYC).", "PBEsol points that settle a minimum, and its search for lower states, in the DFT code, 3 runs (109 atoms): 31 to 37 s each on one H100.", "PBEsol points that settle a saddle, and its search for lower states, in the DFT code, 3 runs (109 atoms): 38 to 49 s each on one H100.", "RPBE relaxation of a bulk metal in the DFT code (2 atoms): 9 s on 8 vCPUs (AMD EPYC).", "RPBE relaxation of a clean slab, 2 runs (108 atoms): 10 to 28 s each on one H100.", "RPBE single point of a clean slab, with the search for lower states, in the DFT code (108 atoms): 32 s on one H100.", "RPBE states of a free atom in the DFT code (1 atoms): 14 s on 8 vCPUs (AMD EPYC).", "RPBE points that settle a minimum, and its search for lower states, in the DFT code, 3 runs (109 atoms): 32 to 36 s each on one H100.", "RPBE points that settle a saddle, and its search for lower states, in the DFT code, 3 runs (109 atoms): 36 to 56 s each on one H100."]}